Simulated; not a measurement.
{"material": "amorphous Si₇₆La₂₄ oxynitride with 48% N", "family": "silicate glasses and oxynitrides", "design": {"base": "Si", "second": "La", "second_percent": 24, "third": null, "third_percent": 0, "fourth": null, "fourth_percent": 0, "nitrogen": 48}, "nominal_atomic_percent": {"La": 9.54, "N": 28.92, "O": 31.33, "Si": 30.21}, "method": "One cell of this glass, which learned potentials quenched from the melt and DFT then relaxed. One cell's values scatter about the glass's. Springs kept the hot anions from pairing. So fast a quench leaves more disorder than a real glass has, and the composition may really crystallise or unmix. VASP then calculated the cells in r²SCAN+rVV10 at one k-point, without spin. A cell counts as relaxed if no force is over 0.15 eV/Å. A learned potential proposes how the ions follow a strain or a field, and directions in which it slides are pinned. That can leave one cell's modulus a fifth too high. The moduli are Voigt's averages, an upper bound. Neighbours are counted within 1.32 times the cation's usual distance to its three nearest anions, and their means are over the cations. The mean bond length averages each kind of bond's median. The formation energy is from the elements' crystals and molecules, whose runs had their own cutoff and k-meshes, with no correction. The electrons' responses are plain r²SCAN's. The spectrum is of independent electrons on a finer mesh, with the empty bands raised by HSE06's shift. Tauc's line is fitted where α is 30,000 to 200,000 per cm, and no gap is given where it ends well below the cells' lowest transitions. The index is at 633 nm, from ε∞ in a finite field, with that spectrum's dispersion.", "check_against_measurements": {"summary": "Against measurements on dense films and bulk glasses of oxides and oxynitrides, this method's mean error, and its root-mean-square error in a change, were: density 1% low and 5% (45 cases); Young's modulus 18% low and 21% (29 cases); index 1% high and 3% (34 cases); dielectric constant κ 3% low and 37% (76 cases); Tauc gap 13% low and 23% (31 cases, and 1 with no value). Over amorphous materials of all sorts, they were 1% high and 2% for 50 bond lengths, and 1% high and 13% for 53 coordination numbers. No formation energy or thermal conductivity was compared.", "properties": {"density": {"bar": "met", "least_change_taken_as_resolved": "12%"}, "Young's modulus": {"bar": "missed, with an error in a change of 21% (23% among films), against a bar of 11% and 64% for predicting no change", "least_change_taken_as_resolved": "26%"}, "refractive index": {"bar": "missed, with an error in a change of 4.1% among films, against a bar of 3.5% and 19% for predicting no change", "least_change_taken_as_resolved": "7%"}, "dielectric constant κ": {"bar": "missed, with an error in a change of 37% (45% among films), against a bar of 15% and 90% for predicting no change", "least_change_taken_as_resolved": "57%"}, "Tauc gap": {"bar": "missed, with an error in a change of 23%, against a bar of 9% and 39% for predicting no change", "least_change_taken_as_resolved": "26%"}, "mean bond length": {"bar": "missed, with an error in a change of 2.7% among films, against a bar of 2% and 22% for predicting no change", "least_change_taken_as_resolved": "4%"}, "mean coordination number": {"bar": "missed, with an error in a change of 13% (15% among films), against a bar of 10% and 69% for predicting no change", "least_change_taken_as_resolved": "17%"}}}, "atoms_in_the_cell": {"La": 10, "N": 28, "O": 31, "Si": 29}, "density_g_per_cm3": 3.871, "youngs_modulus_gpa": 103.777, "mean_coordination": 4.564, "mean_bond_length_angstrom": 1.987, "formation_energy_ev_per_atom": -2.219, "static_dielectric_constant": 11.13, "refractive_index": 1.903, "tauc_gap_ev": 4.633, "bulk_modulus_gpa": 67.937, "shear_modulus_gpa": 41.664, "electronic_dielectric_constant": 3.526, "hse06_gap_between_levels_at_gamma_ev": 3.918, "failures": [], "structure_from_the_learned_potential": {"cubic_cell_side_angstrom": 10.979, "positions_angstrom": {"La": [[6.87, 8.567, 4.84], [7.334, 4.221, 3.818], [9.521, 0.603, 6.799], [6.626, 1.718, 0.344], [3.69, 10.107, 3.236], [10.8, 4.278, 1.355], [4.87, 3.503, 7.862], [0.486, 7.457, 3.726], [3.666, 7.158, 8.451], [1.173, 10.204, 9.996]], "N": [[3.128, 3.382, 4.334], [2.512, 7.663, 2.272], [7.582, 10.888, 9.549], [5.255, 7.199, 6.442], [7.276, 9.156, 2.453], [9.008, 8.696, 10.633], [2.996, 8.255, 10.59], [9.769, 6.791, 1.663], [10.223, 0.02, 0.134], [3.993, 5.266, 2.153], [4.969, 9.654, 9.53], [6.109, 5.577, 8.543], [2.776, 0.08, 8.315], [5.983, 4.168, 0.104], [5.465, 4.46, 5.427], [7.177, 8.197, 8.459], [9.684, 6.975, 8.448], [10.621, 2.129, 2.286], [1.173, 5.034, 8.511], [10.406, 2.483, 8.357], [8.97, 2.374, 0.07], [4.572, 1.601, 9.719], [2.001, 3.086, 9.752], [5.076, 7.955, 3.201], [10.484, 0.705, 4.725], [3.322, 6.17, 4.455], [4.738, 1.863, 6.019], [7.905, 6.185, 10.551]], "O": [[7.8, 6.543, 6.414], [5.714, 2.643, 3.452], [10.009, 5.088, 6.987], [5.583, 7.907, 0.483], [8.47, 10.148, 4.528], [1.296, 5.112, 3.006], [9.93, 9.335, 2.387], [3.572, 10.166, 5.979], [1.489, 5.885, 0.132], [8.418, 0.598, 2.07], [7.016, 6.499, 2.171], [7.752, 3.601, 9.127], [4.49, 10.204, 1.158], [10.035, 10.231, 8.584], [2.129, 8.501, 7.563], [2.316, 0.767, 0.233], [10.06, 7.414, 5.541], [5.653, 10.542, 4.789], [3.65, 3.026, 0.835], [3.557, 5.25, 7.064], [0.912, 10.482, 6.445], [3.673, 5.13, 10.191], [0.586, 8.354, 0.586], [8.529, 4.526, 1.807], [5.622, 10.837, 7.588], [0.471, 3.152, 4.678], [1.833, 2.752, 6.881], [1.432, 9.653, 3.979], [2.148, 1.052, 4.725], [8.884, 2.797, 4.491], [10.002, 4.595, 9.869]], "Si": [[4.906, 0.213, 6.046], [9.414, 6.61, 6.741], [6.539, 6.8, 7.491], [9.301, 3.08, 9.569], [6.926, 4.926, 9.883], [2.819, 4.796, 3.452], [10.497, 5.453, 8.539], [4.785, 2.997, 4.744], [3.112, 2.005, 10.623], [9.711, 1.258, 1.15], [0.935, 10.912, 4.844], [6.261, 7.977, 1.974], [8.534, 10.134, 2.901], [9.964, 8.352, 1.044], [4.318, 0.152, 8.886], [2.36, 10.006, 7.085], [8.454, 7.504, 9.553], [4.431, 4.475, 0.669], [8.312, 6.043, 1.26], [2.068, 4.811, 9.958], [4.428, 5.799, 5.763], [1.889, 2.611, 5.213], [1.01, 3.163, 8.256], [3.848, 6.861, 2.939], [1.988, 7.47, 0.696], [9.153, 10.326, 9.982], [6.542, 9.76, 8.876], [10.296, 2.182, 3.952], [4.448, 9.027, 0.063]]}}, "structure_relaxed_by_dft": {"cubic_cell_side_angstrom": 10.987, "positions_angstrom": {"La": [[6.88, 8.555, 4.845], [7.337, 4.273, 3.851], [9.508, 0.633, 6.831], [6.653, 1.77, 0.361], [3.66, 10.084, 3.241], [10.802, 4.253, 1.357], [4.787, 3.495, 7.849], [0.486, 7.451, 3.713], [3.665, 7.178, 8.469], [1.189, 10.224, 10.008]], "N": [[3.122, 3.374, 4.32], [2.526, 7.686, 2.271], [7.592, 10.893, 9.548], [5.258, 7.202, 6.434], [7.275, 9.171, 2.424], [9.024, 8.694, 10.622], [2.997, 8.285, 10.595], [9.775, 6.801, 1.668], [10.223, 0.004, 0.135], [3.985, 5.27, 2.162], [4.993, 9.664, 9.541], [6.094, 5.555, 8.54], [2.8, 0.111, 8.324], [5.995, 4.17, 0.115], [5.424, 4.46, 5.443], [7.182, 8.181, 8.45], [9.673, 6.959, 8.438], [10.653, 2.106, 2.296], [1.184, 5.043, 8.539], [10.447, 2.507, 8.391], [9.018, 2.382, 0.085], [4.615, 1.608, 9.728], [2.07, 3.097, 9.735], [5.085, 7.948, 3.215], [10.467, 0.706, 4.75], [3.297, 6.175, 4.458], [4.753, 1.858, 6.002], [7.906, 6.182, 10.559]], "O": [[7.798, 6.496, 6.408], [5.724, 2.689, 3.43], [10.038, 5.066, 6.992], [5.575, 7.905, 0.492], [8.462, 10.135, 4.52], [1.28, 5.103, 2.996], [9.933, 9.357, 2.379], [3.555, 10.171, 5.981], [1.508, 5.91, 0.135], [8.424, 0.604, 2.064], [7.023, 6.501, 2.192], [7.771, 3.599, 9.157], [4.49, 10.209, 1.172], [10.051, 10.25, 8.585], [2.113, 8.54, 7.626], [2.343, 0.773, 0.216], [10.033, 7.371, 5.508], [5.633, 10.522, 4.773], [3.672, 3.027, 0.837], [3.522, 5.292, 7.07], [0.919, 10.509, 6.467], [3.692, 5.154, 10.225], [0.587, 8.361, 0.591], [8.531, 4.531, 1.822], [5.613, 10.836, 7.569], [0.463, 3.15, 4.7], [1.869, 2.768, 6.885], [1.402, 9.644, 4.014], [2.134, 1.046, 4.719], [8.897, 2.834, 4.457], [10.02, 4.615, 9.891]], "Si": [[4.898, 0.204, 6.031], [9.414, 6.577, 6.737], [6.53, 6.778, 7.483], [9.328, 3.094, 9.591], [6.921, 4.927, 9.887], [2.807, 4.796, 3.458], [10.522, 5.458, 8.549], [4.785, 3.002, 4.73], [3.154, 2.01, 10.621], [9.737, 1.245, 1.157], [0.915, 10.922, 4.865], [6.261, 7.981, 1.983], [8.526, 10.138, 2.888], [9.967, 8.365, 1.037], [4.348, 0.157, 8.89], [2.36, 10.036, 7.11], [8.456, 7.497, 9.557], [4.445, 4.486, 0.685], [8.316, 6.048, 1.262], [2.09, 4.823, 9.973], [4.408, 5.816, 5.764], [1.89, 2.612, 5.212], [1.039, 3.177, 8.265], [3.848, 6.864, 2.949], [1.998, 7.491, 0.696], [9.16, 10.329, 9.982], [6.563, 9.754, 8.874], [10.304, 2.18, 3.957], [4.457, 9.042, 0.062]]}}, "run_times": ["melt and quench on the learned potential PET-MAD-S 1.6 (with VASP's single points, to correct its pressure), 6 runs (98 to 103 atoms): 7,212 to 9,816 s each on 4 vCPUs (AMD EPYC).", "r²SCAN+rVV10 relaxation in VASP, 6 runs (98 to 103 atoms): 271 to 1,321 s each on 16 vCPUs (AMD EPYC, Intel Xeon).", "r²SCAN response to a field in VASP, 4 runs (98 to 103 atoms): 1,676 to 3,216 s each on 16 vCPUs (AMD EPYC, Intel Xeon).", "r²SCAN+rVV10 force constants in VASP, 4 runs (98 to 103 atoms): 566 to 1,029 s each on 16 vCPUs (AMD EPYC).", "r²SCAN+rVV10 elastic constants in VASP, 6 runs (98 to 103 atoms): 968 to 1,828 s each on 16 vCPUs (AMD EPYC, Intel Xeon).", "HSE06 levels in VASP, 4 runs (98 to 103 atoms): 188 to 272 s each on 16 vCPUs (AMD EPYC, Intel Xeon).", "r²SCAN optical spectrum in VASP, 4 runs (98 to 103 atoms): 572 to 722 s each on 16 vCPUs (AMD EPYC, Intel Xeon)."]}